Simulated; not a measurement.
{"formula": "BaErF5", "space_group": "C2/c", "property": "Bader charges", "method": {"name": "r²SCAN, with Bader's analysis of the density", "program": "our DFT code", "known_error": "In our tests on ten compounds of lanthanides with 4f in the core, our DFT code's charge on the lanthanide was 0.03 to 0.08 e higher than VASP's, and no other element's differed by more."}, "notes": ["A Bader charge is not an oxidation state: in a salt it's usually smaller, and in an alloy it also counts how the atoms share the space.", "Our own script averages the atoms' charges, and gives any maximum of the density on a bond between two like atoms of a non-metal or metalloid to those atoms.", "The remaining notes are on the crystal's structure and ground state.", "Er is calculated as trivalent, with its 4f electrons held in the core, so their moment and levels are left out. Its PAW file is pslibrary's, regenerated with an added f projector that was set by agreement with VASP.", "The gap in r²SCAN is usually too narrow, but the 4f levels that are left out, above all Pr's and Tb's, can really lie inside a wide gap, and make the real one narrower still."], "values": {"mean_charges_e": {"Ba": 1.74, "Er": 2.38, "F": -0.82}, "mean_basin_volumes_Å3": {"Ba": 22.8, "Er": 11.8, "F": 13.6}}, "structure": {"cell": {"a": 4.399, "b": 16.045, "c": 5.815, "beta": 92.62}, "sites": [["Ba", "4e", 0, 0.1717, 0.25], ["Er", "4e", 0, 0.4267, 0.25], ["F", "4e", 0, 0.8835, 0.25], ["F", "8f", 0.0116, 0.3175, 0.0131], ["F", "8f", 0.226, 0.4665, 0.5915]], "relaxed_in": "r²SCAN", "starting_structure": "a calculated one from the Alexandria database"}, "ground_state": {"method": "r²SCAN", "program": "our DFT code", "energy_above_hull_meV_per_atom": 6, "magnetic_order_without_4f_moments": "none"}, "run_times": {"this_property": ["Our DFT code, r²SCAN single point with Bader charges (14 atoms, 216 k-points): 13 s on 16 vCPUs (Intel Xeon)."]}}